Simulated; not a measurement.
{"formula": "Y4C2BiSb", "space_group": "P-6m2", "property": "relaxed structure and formation energy", "method": {"name": "r²SCAN", "program": "dft", "known_error": "On compounds other than oxides and halides in our tests, it missed measured formation enthalpies by 0.06 eV per atom and volumes by 1.6% on average. Its competing phases and elements may have used any of our builds. Put on one zero, their energies agreed within 0.13 meV per atom in nine of ten, but about one magnetic run in fifty ended in another state."}, "notes": ["A learned potential took the relaxation's first steps, and DFT finished it. No distortion of lower symmetry was looked for, except any that an order of spins or orbitals brings, so the crystal may be unstable against one.", "The values with spin–orbit coupling rest on a further run, with no atom moved. All the others leave it out.", "The hull is built from a list of measured and predicted phases of these elements, in the same method. Most of those were relaxed by a learned potential and then loosely by DFT, which in a few left the potential's cell as it was.", "In our tests the cohesive energies of 22 transition metals missed by 0.4 eV per atom on average, and a compound carries its elements' errors in proportion.", "Without spin–orbit coupling, which lowers free atoms of Tl, Pb, Bi and Po, the cohesive energy is too high.", "The states at the Fermi level are averaged over about 0.1 eV.", "A label such as Y1 counts that element's sites, in the structure's order.", "Our list of phases has no other structure of this formula, so none was compared."], "structure": {"cell": {"a": 3.696, "c": 15.194}, "sites": [["Y", "2g", 0, 0, 0.3426], ["Y", "2h", "1/3", "2/3", 0.1684], ["C", "2i", "2/3", "1/3", 0.2535], ["Bi", "1a", 0, 0, 0], ["Sb", "1d", "1/3", "2/3", 0.5]], "relaxed_in": "r²SCAN", "before_relaxation": {"source": "a calculated one from the Open Quantum Materials Database", "space_group": "P-6m2", "cell": {"a": 3.676, "c": 15.399}, "sites": [["Y", "2g", 0, 0, 0.3411], ["Y", "2h", "1/3", "2/3", 0.1689], ["C", "2i", "2/3", "1/3", 0.2534], ["Bi", "1a", 0, 0, 0], ["Sb", "1d", "1/3", "2/3", 0.5]]}}, "values": {"formation_energy_eV_per_atom": -0.773, "energy_above_hull_meV_per_atom": 94, "cohesive_energy_eV_per_atom": 5.34, "band_gap_eV": 0.0, "states_at_fermi_level_per_eV_per_atom": 0.29, "unenhanced_sommerfeld_coefficient_mJ_per_K2_per_mol_of_atoms": 0.69, "density_g_per_cm3": 6.56, "volume_Å3_per_atom": 22.47, "magnetic_order": "none", "formation_energy_with_spin_orbit_eV_per_atom": -0.768, "band_gap_with_spin_orbit_eV": 0.0, "states_at_fermi_level_with_spin_orbit_per_eV_per_atom": 0.3, "dimensions_of_bonding": 3, "is_polar": false, "nearest_neighbours_Å": {"Y–C": 2.5, "Y–Sb": 3.2, "Y–Bi": 3.33}, "neighbours": {"Y1": "3 C at 2.53 Å, 3 Sb at 3.20 Å and 9 Y (3 at 3.40 and 6 at 3.70 Å)", "Y2": "3 C at 2.50 Å, 3 Bi at 3.33 Å and 9 Y (3 at 3.40 and 6 at 3.70 Å)", "C": "6 Y (3 at 2.50 and 3 at 2.53 Å) [CY₆ octahedron, angles 85 to 96°]", "Bi": "6 Y at 3.33 Å and 6 Bi at 3.70 Å [anticuboctahedron]", "Sb": "6 Y at 3.20 Å [distorted trigonal prism]"}, "shortest_distances_of_other_pairs_Å": {"Sb–Sb": 3.7}, "lowest_mixture_of_other_formulas": [{"formula": "Y3C4", "space_group": "P4/mnc", "share_of_atoms": 0.35, "formation_energy_eV_per_atom": -0.475, "structure_is_from": "the Materials Project"}, {"formula": "YBi", "space_group": "Fm-3m", "share_of_atoms": 0.25, "formation_energy_eV_per_atom": -1.128, "structure_is_from": "the Materials Project"}, {"formula": "Y3CSb", "space_group": "Cmcm", "share_of_atoms": 0.25, "formation_energy_eV_per_atom": -0.834, "structure_is_from": "OQMD"}, {"formula": "YSb", "space_group": "Fm-3m", "share_of_atoms": 0.15, "formation_energy_eV_per_atom": -1.399, "structure_is_from": "the Materials Project"}], "energy_above_that_mixture_meV_per_atom": 94}, "notes_on_the_results": {"notes": ["Through its 3 C, each Y shares edges with 3 Y, and corners with 9 Y (Y–C–Y 94 to 179°). That count leaves out Bi and Sb.", "The formation energy is relative to hcp Y (ferromagnetic in r²SCAN, unlike the real metal; the moments lower that metal by about 40 meV per Y atom), graphite, rhombohedral Bi and rhombohedral Sb.", "No lower state came from starting with parallel or opposed spins."]}, "run_times": {"relaxation_and_ground_state": ["The learned potential PET-MAD, first guess at the structure, which DFT may not use (8 atoms): 15 s on 4 vCPUs (AMD EPYC).", "r²SCAN single point, 7 runs (8 atoms): from 10 s (300 k-points, light settings) to 21 s (676 k-points) on 4 vCPUs (AMD EPYC), summing to 1.9 min.", "r²SCAN single point, 3 runs (16 atoms, spin-polarised, light settings): from 15 s to 23 s (both of those: 200 k-points) on 16 vCPUs, summing to 57 s.", "r²SCAN relaxation (8 atoms, 300 k-points, 6 steps): 22 s on 4 vCPUs (AMD EPYC).", "r²SCAN relaxation (8 atoms, 676 k-points, 5 steps): 14 s on 16 vCPUs (AMD EPYC).", "r²SCAN single point with band energies (8 atoms, 363 k-points, bands at 124 k-points): 32 s on 4 vCPUs (AMD EPYC).", "r²SCAN single point with density of states (8 atoms, 128 k-points, 1,024-point k-mesh for the density of states): 20 s on 4 vCPUs (AMD EPYC).", "r²SCAN+SOC single point with density of states (8 atoms, 128 k-points, 1,024-point k-mesh for the density of states): 22 s on 16 vCPUs (AMD EPYC).", "Together these used 38 vCPU-minutes."]}}